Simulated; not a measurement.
{"formula": "Lu6RuO12", "space_group": "R-3", "property": "Mössbauer parameters", "of": {"nucleus": "99Ru"}, "method": {"name": "r²SCAN", "program": "dft", "known_error": "In our tests its isomer shifts missed 11 measured ones by 0.06 mm/s on average, of a range of 1.9."}, "notes": ["The parameters are for atoms at rest. Velocities are for the γ ray of 89.4 keV. The coupling is eQVzz, for the excited level's tabulated quadrupole moment Q of +231 mb (Stone, IAEA, INDC(NDS)-0833, 2021).", "The hyperfine field rests on the calculated magnetic order, leaves out its orbital and dipolar parts, which can be as large, and isn't given as a value. In our tests on two oxides, with parallel spins, it was 0.9 and 2.9 times the measured one.", "The isomer shift is against Ru metal, from the density at the nucleus by a straight line that is fitted to the measured shifts of 11 sites. Four of those are complex ions, which we calculated in salts of our own choice. We haven't compared this nucleus's calculated couplings with measured ones.", "Spin–orbit coupling is left out, which can move the gradients at and beside Lu. In our tests it moved some heavy elements' by next to nothing, and Bi's in Bi₂Se₃ by over half.", "The gradients are those of the magnetic state, whose order, uneven filling of the orbitals or slight distortion can give a site a gradient or an asymmetry that the structure's symmetry forbids.", "The gradient at Ru depends on how its open d shell is filled, which spin–orbit coupling, left out here, can change. In our tests on four salts of Fe with nearly degenerate d orbitals, the splittings were mostly 1.6 to 3 times too large.", "The remaining notes are on the crystal's structure and ground state.", "Without a U, r²SCAN can turn an insulating oxide or halide with moments into a metal.", "r²SCAN can give a metal moments that are too large, or that the real one lacks, and can choose the wrong order."], "caution": "The crystal's structure or ground state is in some doubt; see the notes after the results.", "structure": {"cell": {"a": 9.555, "c": 9.088}, "sites": [["Lu", "18f", 0.0436, 0.2567, 0.6453], ["Ru", "3a", 0, 0, 0], ["O", "18f", 0.0326, 0.2217, 0.3992], ["O", "18f", 0.0392, 0.1895, 0.8875]], "relaxed_in": "r²SCAN", "starting_structure": "a guess, made by putting other elements into another crystal's structure, and relaxing or resizing it with learned potentials"}, "values": {"sites": {"Ru": {"isomer_shift_mm_per_s": 0.18, "quadrupole_coupling_mm_per_s": 0.12, "Vzz_1e21_V_per_m2": 1.56, "asymmetry": 0, "Vzz_axis": "along c", "contact_hyperfine_field_T": null}}}, "ground_state": {"method": "r²SCAN", "program": "dft", "energy_above_hull_meV_per_atom": 3, "magnetic_order": "ferromagnetic"}, "notes_on_the_results": {"notes": ["At Ru the calculation gives a contact hyperfine field of −41.7 T, counted as positive along the crystal's net spin moment.", "By Löwdin's projections, Ru's d orbitals hold 5.87 electrons, and dxy + dx²−y² − (dxz + dyz)/2 − dz² is −0.09, with z along the axis of Vzz. These counts move charge from anions to cations, so they compare only between sites with like neighbours, and to about 0.03 electron. A positive imbalance makes Vzz more positive, but uneven p orbitals, which aren't counted, often outweigh it.", "The remaining notes are on the crystal's structure and ground state.", "The Ru ions lie on a symmetry axis and, by a rough count from the net moment, may have their d level partly filled. Uniform strains that split it led to no clearly lower state, but no run started from a Jahn–Teller distortion that alternates from ion to ion. So r²SCAN could have missed a gap that needs such a distortion, or an order of the orbitals or charges.", "The ground state's Fermi level lies about 0.1 eV below a gap of about 1.1 eV, with 1 hole between them for every 19 atoms.", "The ground state leaves out spin–orbit coupling, which is strong on Ru, and can change or remove the moments, and with them the order and any gap."]}, "run_times": {"this_property": ["r²SCAN single point with electric field gradients, 2 runs (19 atoms, spin-polarised): 53 s (432 k-points) and 1.9 min (10×10×10 k-mesh) on 16 vCPUs (AMD EPYC).", "r²SCAN single point (19 atoms, 8×8×8 k-mesh, spin-polarised): 76 s on 16 vCPUs (AMD EPYC).", "Together these used 66 vCPU-minutes."]}}